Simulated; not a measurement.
{"formula": "Ca7Sb3N2", "space_group": "I4/mmm", "property": "orbital make-up of the electronic states", "method": {"name": "r²SCAN+rVV10, with Löwdin's projections of the states", "program": "our DFT code", "known_error": "In our tests on 61 crystals, our DFT code and VASP agreed within 0.05 eV on a centre and 1 point on a share nine times in ten, but another choice of orbitals often changes a share by 10 to 60% of itself, and typically moves a centre by 0.1 eV, or by 0.3 for an early metal's d and 0.7 for a metal's p."}, "notes": ["Our DFT code projects the states on free atoms' orbitals, made orthogonal by Löwdin's method, and our own script averages over energy, so counts and shares are approximate.", "A shell's centre is the mean energy of the middle 80% of its filled states, over all its element's atoms, and its marks are the means around their 10% and 90% points. Its count includes its share of the bonds, so a formally empty shell has one too.", "What a shell has below the lowest energy that is counted, as in the 2s bands of N, O and F, is left out, so its count can be short.", "Energies are from the Fermi level, and states are counted down to −12 eV, or −17 for Sb 5s. A shell may have gaps between its marks, so its centre is a mean and needn't be a level. Weight in a distant band can pull a mark far out, and the centre too.", "Densities of states are of both spins, and are converged to about 5%, except beside narrow peaks and in dips. Those at the Fermi level are averaged over about 0.1 eV, so beside a steep edge they take in its tail.", "The rest of the states lies in shells that aren't named, such as most elements' outer s, or in no orbital, as between the atoms. Most metals' empty p shells aren't projected on, so their neighbours' counts and shares take in part of that weight.", "The empty d shell of Ca is projected on for the shares, and not for the counts.", "The d shell of Ca is wide enough to take in part of the neighbours' states, so its weight at the Fermi level can be too high.", "These states are calculated without spin–orbit coupling, which would split Sb 5p."], "values": {"filled_shells": {"Sb 5s": {"electrons_per_atom": 1.8, "centre_eV": -8.09, "lower_mark_eV": -8.5, "upper_mark_eV": -7.4}, "Sb 5p": {"electrons_per_atom": 4.8, "centre_eV": -1.16, "lower_mark_eV": -2.4, "upper_mark_eV": -0.4}, "N 2p": {"electrons_per_atom": 4.8, "centre_eV": -1.18, "lower_mark_eV": -2.3, "upper_mark_eV": -0.5}}, "states_at_the_fermi_level_per_eV_per_atom": 0.27, "mean_states_per_eV_per_atom_in_ranges_from_the_fermi_level": {"−1.5 to 0 eV": 1.08, "−0.3 to 0 eV": 0.42, "0 to 0.3 eV": 0.2, "0 to 1.5 eV": 0.056}, "shares_at_the_fermi_level_percent": {"Sb 5p": 50, "N 2p": 27, "Ca 3d": 20, "the rest": 2}, "states_at_the_fermi_level_per_eV_per_atom_of_its_element": {"Ca 3d": 0.095, "Sb 5s": 0.003, "Sb 5p": 0.55, "N 2p": 0.44}}, "structure": {"cell": {"a": 4.789, "c": 25.586}, "sites": [["Ca", "2a", 0, 0, 0], ["Ca", "4e", 0, 0, 0.1936], ["Ca", "8g", 0, 0.5, 0.0956], ["Sb", "2b", 0, 0, 0.5], ["Sb", "4e", 0, 0, 0.3185], ["N", "4e", 0, 0, 0.0952]], "relaxed_in": "r²SCAN+rVV10", "starting_structure": "a calculated one from the Alexandria database"}, "ground_state": {"method": "r²SCAN+rVV10", "program": "our DFT code", "energy_above_hull_meV_per_atom": 29, "magnetic_order": "none"}, "notes_on_the_results": {"notes": ["Within 1.5 eV of the Fermi level the density of states, per eV and atom and averaged over about 0.1 eV, is highest (1.57) at −0.65 eV. It stays above half of that from −1.38 to −0.33 eV. Unaveraged, it is under 0.002, as in a gap or a very light band, from about +0.68 to +1.53 eV."]}, "run_times": {"this_property": ["Our DFT code, r²SCAN+rVV10 single point with density of states, 2 runs (12 atoms, 8×8×8 k-mesh, 14×14×14 k-mesh for the density of states): 31 to 49 s each on 16 vCPUs (AMD EPYC).", "Of these, the runs added for the analysis of the shells (methods run: r²SCAN+rVV10) used 8.3 vCPU-minutes.", "Of these, the runs added for the analysis of the Fermi level (methods run: r²SCAN+rVV10) used 13 vCPU-minutes.", "A calculation may also rest on runs that weren't added for it."]}}